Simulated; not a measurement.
{"formula": "Cu7Ag", "space_group": "I4/mmm", "property": "Bader charges", "method": {"name": "r²SCAN, with Bader's analysis of the density", "program": "our DFT code", "known_error": "In our tests on over 100 crystals, our DFT code's and VASP's mean charges of an element differed by 0.01 e in the median, and by about 0.3 e at most, in perchlorates, where our DFT code's match a calculation with all the electrons."}, "notes": ["Sites are numbered by element in the order of the structure's list, and are given only where an element's atoms differ by 0.05 e or more.", "A Bader charge is not an oxidation state: in a salt it's usually smaller, and in an alloy it also counts how the atoms share the space.", "Our own script averages the atoms' charges, and gives any maximum of the density on a bond between two like atoms of a non-metal or metalloid to those atoms.", "Electrons between the atoms, as in an electride, count as an atom's unless the density has a maximum there."], "structure": {"cell": {"a": 3.659, "c": 14.571}, "sites": [["Cu", "2a", 0, 0, 0], ["Cu", "4e", 0, 0, 0.2501], ["Cu", "8g", 0, 0.5, 0.1314], ["Ag", "2b", 0, 0, 0.5]], "relaxed_in": "r²SCAN", "starting_structure": "a calculated one from the Open Quantum Materials Database"}, "values": {"mean_charges_e": {"Cu": 0.03, "Ag": -0.19}, "charges_of_unlike_sites_e": {"Cu1": 0.07, "Cu2": 0.0, "Cu3": 0.03}, "mean_basin_volumes_Å3": {"Cu": 11.7, "Ag": 15.4}}, "ground_state": {"method": "r²SCAN", "program": "our DFT code", "energy_above_hull_meV_per_atom": 55, "magnetic_order": "none"}, "run_times": {"this_property": ["Our DFT code, r²SCAN single point with Bader charges (8 atoms, 1,125 k-points): 22 s on 4 vCPUs (AMD EPYC)."]}}